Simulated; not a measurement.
{"formula": "Ba3YIr2O9", "space_group": "P-3m1", "property": "magnetocrystalline anisotropy and orbital moments", "method": {"name": "r²SCAN with spin–orbit coupling, by second variation with a local stand-in for r²SCAN's exchange–correlation kernel in the spins' response", "program": "dft", "known_error": "On 20 ferromagnetic metals in our tests, given their measured structures and orders, it had the measured easy direction for 15 and the anisotropy constant within a factor of two for 10, but another order can reverse its sign."}, "notes": ["These values belong to the calculated collinear order, which may well not be the real one, and another order would have others.", "The finest k-mesh has 1,944 points, with 121 empty bands and a smearing of 0.1 eV.", "An element's sites are numbered as they come in the structure.", "The remaining notes are on the crystal's structure and ground state.", "Without a U, r²SCAN can turn an insulating oxide or halide with moments into a metal.", "The magnetic orders were compared without spin–orbit coupling, which is strong on Ir, and can change which is lowest.", "r²SCAN can give a metal moments that are too large, or that the real one lacks, and can choose the wrong order."], "caution": "The crystal's structure or ground state is in some doubt; see the notes after the results.", "values": {"anisotropy_constant_MJ_per_m3": null}, "structure": {"cell": {"a": 5.827, "c": 7.153}, "sites": [["Ba", "1a", 0, 0, 0], ["Ba", "2d", "1/3", "2/3", 0.3274], ["Y", "1b", 0, 0, 0.5], ["Ir", "2d", "1/3", "2/3", 0.8421], ["O", "3e", 0.5, 0, 0], ["O", "6i", 0.1767, 0.8233, 0.6811]], "relaxed_in": "r²SCAN", "starting_structure": "a calculated one from the Alexandria database"}, "ground_state": {"method": "r²SCAN", "program": "dft", "energy_above_hull_meV_per_atom": 18, "magnetic_order": "ferromagnetic"}, "notes_on_the_results": {"notes": ["None of the figures below is given as a value, since it is an oxide or a halide that comes out as a metal, which is often false and then spoils the anisotropy.", "Spin–orbit coupling is added to the collinear state by second variation. In r²SCAN the spin moments within atomic spheres are Ir 0.65, O1 0.21, O2 0.07 μB. The net spin moment gives μ₀M = 0.17 T.", "The easy axis comes out as c. Spins at right angles to it, along a, cost 2.15 meV per magnetic atom more, so K = 3.28 MJ/m³, to within about 0.14 from the k-points and their smearing.", "Orbital moments within atomic spheres, in second variation, with the spins along c and then along a, and positive where parallel to the atom's spin: Ir 0.109 and 0.107; O1 0.021 and 0.022; O2 0.009 and 0.009 μB.", "The remaining notes are on the crystal's structure and ground state.", "The crystal lies 18 meV per atom above another structure of this formula, one from the Materials Project in space group P6_3/mmc.", "The Ir ions lie on a symmetry axis and, by a rough count from the net moment, may have their d level partly filled, and no run started from a Jahn–Teller distortion that alternates from ion to ion. So r²SCAN could have missed a gap that needs such a distortion, or an order of the orbitals or charges.", "Spin–orbit coupling takes the ground state's density of states at the Fermi level from 0.21 to 0.28 per eV per atom."]}, "run_times": {"this_property": ["r²SCAN single point with force-theorem magnetic anisotropy, 2 runs (15 atoms, 243 k-points, spin-polarised): 46 s and 64 s (1,944-point k-mesh for the non-self-consistent bands) on 16 vCPUs.", "pymatgen, Ewald sums of magnetic dipoles: 1 s on 4 vCPUs (AMD EPYC).", "Together these used 29 vCPU-minutes."]}}